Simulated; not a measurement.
{"formula": "PbZrO3", "space_group": "Pba2", "property": "infrared spectrum", "method": {"name": "r²SCAN, from the harmonic vibrations at Γ and the Born charges", "program": "dft", "known_error": "In our tests of r²SCAN on 200 measured infrared and Raman lines of 41 crystals, half of the frequencies were within 1.6% and nine in ten within 7%, soft ones worst, but no intensity was compared with a measurement."}, "notes": ["By symmetry, the optical modes are 14A2, seen in Raman spectra alone; and 13A1 + 15B1 + 15B2, seen in both Raman and infrared spectra.", "Only a few kinds of bond are examined in naming a mode's motion, so it may also stretch others.", "The lines are at their harmonic, transverse frequencies. Stability away from Γ wasn't calculated. Intensities are areas, averaged over directions and for a mole of the formula as it's written. A relative one has the largest as 100, and is null where symmetry forbids the line. Brackets give the direction of the field that is absorbed. Only the main shares of the kinetic energy are given.", "r²SCAN can greatly overstate the polar distortion of a salt of Pb or Bi, and the frequencies and the static permittivity may then be well off.", "The values leave out spin–orbit coupling.", "The remaining notes are on the crystal's structure and ground state.", "The gap in r²SCAN is typically 20 to 30% too narrow, by our tests.", "With spin–orbit coupling a gap in r²SCAN is usually too narrow, so it needn't be nearer the real one than the gap without."], "caution": "Some of these results are doubtful; see the notes after them.", "values": {"infrared_active_lines": 43, "strongest_line_cm-1": 237, "its_intensity_km_per_mol": 1001, "total_intensity_km_per_mol": 6921, "highest_polar_longitudinal_frequency_cm-1": 777, "lines": [{"frequency_cm-1": 11, "symmetry": "B2 (∥ b)", "relative_intensity": 33, "raman_active": true, "kinetic_energy": "Pb 59%, O 33%"}, {"frequency_cm-1": 26, "symmetry": "A1 (∥ c)", "relative_intensity": 3, "raman_active": true, "kinetic_energy": "Pb 89%"}, {"frequency_cm-1": 27, "symmetry": "B1 (∥ a)", "relative_intensity": 1, "raman_active": true, "kinetic_energy": "O 50%, Pb 48%"}, {"frequency_cm-1": 46, "symmetry": "A2", "relative_intensity": null, "raman_active": true, "kinetic_energy": "Pb 97%"}, {"frequency_cm-1": 51, "symmetry": "B2 (∥ b)", "relative_intensity": 1, "raman_active": true, "kinetic_energy": "Pb 92%"}, {"frequency_cm-1": 54, "symmetry": "B1 (∥ a)", "relative_intensity": 10, "raman_active": true, "kinetic_energy": "Pb 60%, O 30%"}, {"frequency_cm-1": 57, "symmetry": "B1 (∥ a)", "relative_intensity": 0, "raman_active": true, "kinetic_energy": "Pb 79%, O 17%"}, {"frequency_cm-1": 59, "symmetry": "A1 (∥ c)", "relative_intensity": 3, "raman_active": true, "kinetic_energy": "Pb 89%"}, {"frequency_cm-1": 78, "symmetry": "A2", "relative_intensity": null, "raman_active": true, "kinetic_energy": "Pb 90%"}, {"frequency_cm-1": 81, "symmetry": "A2", "relative_intensity": null, "raman_active": true, "kinetic_energy": "Pb 96%"}, {"frequency_cm-1": 87, "symmetry": "B2 (∥ b)", "relative_intensity": 9, "raman_active": true, "kinetic_energy": "Pb 58%, Zr 25%, O 17%"}, {"frequency_cm-1": 96, "symmetry": "A1 (∥ c)", "relative_intensity": 17, "raman_active": true, "kinetic_energy": "O 42%, Pb 35%, Zr 22%"}, {"frequency_cm-1": 104, "symmetry": "B1 (∥ a)", "relative_intensity": 9, "raman_active": true, "kinetic_energy": "Zr 49%, O 32%, Pb 20%"}, {"frequency_cm-1": 122, "symmetry": "B2 (∥ b)", "relative_intensity": 4, "raman_active": true, "kinetic_energy": "O 71%, Pb 16%"}, {"frequency_cm-1": 123, "symmetry": "A2", "relative_intensity": null, "raman_active": true, "kinetic_energy": "Zr 71%, O 27%"}, {"frequency_cm-1": 144, "symmetry": "B2 (∥ b)", "relative_intensity": 0, "raman_active": true, "kinetic_energy": "Zr 94%"}, {"frequency_cm-1": 154, "symmetry": "B1 (∥ a)", "relative_intensity": 3, "raman_active": true, "kinetic_energy": "Zr 53%, O 30%, Pb 17%"}, {"frequency_cm-1": 171, "symmetry": "B1 (∥ a)", "relative_intensity": 6, "raman_active": true, "kinetic_energy": "Zr 64%, O 27%"}, {"frequency_cm-1": 182, "symmetry": "A2", "relative_intensity": null, "raman_active": true, "kinetic_energy": "O 55%, Zr 41%"}, {"frequency_cm-1": 182, "symmetry": "A1 (∥ c)", "relative_intensity": 5, "raman_active": true, "kinetic_energy": "O 47%, Zr 39%"}, {"frequency_cm-1": 185, "symmetry": "A1 (∥ c)", "relative_intensity": 0, "raman_active": true, "kinetic_energy": "O 69%, Zr 30%"}, {"frequency_cm-1": 194, "symmetry": "B2 (∥ b)", "relative_intensity": 65, "raman_active": true, "kinetic_energy": "O 57%, Zr 36%"}, {"frequency_cm-1": 206, "symmetry": "A2", "relative_intensity": null, "raman_active": true, "kinetic_energy": "O 72%, Zr 26%"}, {"frequency_cm-1": 208, "symmetry": "B2 (∥ b)", "relative_intensity": 0, "raman_active": true, "kinetic_energy": "O 96%"}, {"frequency_cm-1": 208, "symmetry": "B1 (∥ a)", "relative_intensity": 41, "raman_active": true, "kinetic_energy": "O 68%, Zr 29%"}, {"frequency_cm-1": 211, "symmetry": "A1 (∥ c)", "relative_intensity": 2, "raman_active": true, "kinetic_energy": "O 97%"}, {"frequency_cm-1": 222, "symmetry": "B2 (∥ b)", "relative_intensity": 34, "raman_active": true, "kinetic_energy": "Zr 59%, O 35%"}, {"frequency_cm-1": 232, "symmetry": "A2", "relative_intensity": null, "raman_active": true, "kinetic_energy": "O 74%, Zr 25%"}, {"frequency_cm-1": 237, "symmetry": "A1 (∥ c)", "relative_intensity": 100, "raman_active": true, "kinetic_energy": "O 67%, Zr 30%"}, {"frequency_cm-1": 249, "symmetry": "A1 (∥ c)", "relative_intensity": 5, "raman_active": true, "kinetic_energy": "O 71%, Zr 28%"}, {"frequency_cm-1": 250, "symmetry": "A2", "relative_intensity": null, "raman_active": true, "kinetic_energy": "O 56%, Zr 40%"}, {"frequency_cm-1": 251, "symmetry": "B1 (∥ a)", "relative_intensity": 54, "raman_active": true, "kinetic_energy": "O 71%, Zr 26%"}, {"frequency_cm-1": 269, "symmetry": "A2", "relative_intensity": null, "raman_active": true, "kinetic_energy": "O 94%"}, {"frequency_cm-1": 274, "symmetry": "B1 (∥ a)", "relative_intensity": 20, "raman_active": true, "kinetic_energy": "O 94%"}, {"frequency_cm-1": 291, "symmetry": "A1 (∥ c)", "relative_intensity": 0, "raman_active": true, "kinetic_energy": "O 67%, Zr 31%"}, {"frequency_cm-1": 292, "symmetry": "B2 (∥ b)", "relative_intensity": 0, "raman_active": true, "kinetic_energy": "O 93%"}, {"frequency_cm-1": 298, "symmetry": "A1 (∥ c)", "relative_intensity": 4, "raman_active": true, "kinetic_energy": "O 58%, Zr 41%"}, {"frequency_cm-1": 300, "symmetry": "B1 (∥ a)", "relative_intensity": 7, "raman_active": true, "kinetic_energy": "O 92%"}, {"frequency_cm-1": 308, "symmetry": "A2", "relative_intensity": null, "raman_active": true, "kinetic_energy": "O 82%, Zr 18%"}, {"frequency_cm-1": 314, "symmetry": "B2 (∥ b)", "relative_intensity": 9, "raman_active": true, "kinetic_energy": "O 89%"}, {"frequency_cm-1": 334, "symmetry": "A1 (∥ c)", "relative_intensity": 19, "raman_active": true, "kinetic_energy": "O 65%, Zr 30%"}, {"frequency_cm-1": 336, "symmetry": "A2", "relative_intensity": null, "raman_active": true, "kinetic_energy": "O 54%, Zr 44%"}, {"frequency_cm-1": 374, "symmetry": "B1 (∥ a)", "relative_intensity": 6, "raman_active": true, "kinetic_energy": "O 90%"}, {"frequency_cm-1": 415, "symmetry": "B2 (∥ b)", "relative_intensity": 0, "raman_active": true, "kinetic_energy": "O 99%"}, {"frequency_cm-1": 425, "symmetry": "A2", "relative_intensity": null, "raman_active": true, "kinetic_energy": "O 90%"}, {"frequency_cm-1": 484, "symmetry": "B2 (∥ b)", "relative_intensity": 36, "raman_active": true, "kinetic_energy": "O 97%", "motion": "stretches Zr–O"}, {"frequency_cm-1": 493, "symmetry": "B2 (∥ b)", "relative_intensity": 21, "raman_active": true, "kinetic_energy": "O 96%", "motion": "stretches Zr–O"}, {"frequency_cm-1": 493, "symmetry": "B1 (∥ a)", "relative_intensity": 34, "raman_active": true, "kinetic_energy": "O 96%", "motion": "stretches Zr–O"}, {"frequency_cm-1": 509, "symmetry": "A1 (∥ c)", "relative_intensity": 48, "raman_active": true, "kinetic_energy": "O 96%", "motion": "stretches Zr–O"}, {"frequency_cm-1": 510, "symmetry": "A2", "relative_intensity": null, "raman_active": true, "kinetic_energy": "O 96%", "motion": "stretches Zr–O"}, {"frequency_cm-1": 540, "symmetry": "B1 (∥ a)", "relative_intensity": 19, "raman_active": true, "kinetic_energy": "O 98%", "motion": "stretches Zr–O"}, {"frequency_cm-1": 547, "symmetry": "A1 (∥ c)", "relative_intensity": 18, "raman_active": true, "kinetic_energy": "O 97%", "motion": "stretches Zr–O"}, {"frequency_cm-1": 549, "symmetry": "B1 (∥ a)", "relative_intensity": 4, "raman_active": true, "kinetic_energy": "O 96%", "motion": "stretches Zr–O"}, {"frequency_cm-1": 560, "symmetry": "B2 (∥ b)", "relative_intensity": 25, "raman_active": true, "kinetic_energy": "O 97%", "motion": "stretches Zr–O"}, {"frequency_cm-1": 692, "symmetry": "A2", "relative_intensity": null, "raman_active": true, "kinetic_energy": "O 94%", "motion": "stretches Zr–O"}, {"frequency_cm-1": 760, "symmetry": "B1 (∥ a)", "relative_intensity": 9, "raman_active": true, "kinetic_energy": "O 94%", "motion": "stretches Zr–O"}, {"frequency_cm-1": 769, "symmetry": "B2 (∥ b)", "relative_intensity": 4, "raman_active": true, "kinetic_energy": "O 99%", "motion": "stretches Zr–O"}]}, "structure": {"cell": {"a": 5.948, "b": 11.8, "c": 4.185}, "sites": [["Pb", "4c", 0.1912, 0.1344, 0], ["Zr", "4c", 0.2386, 0.3781, 0.4515], ["O", "2a", 0, 0, 0.3893], ["O", "2b", 0, 0.5, 0.4171], ["O", "4c", 0.0307, 0.2394, 0.4129], ["O", "4c", 0.2162, 0.8655, 0.9325]], "relaxed_in": "r²SCAN", "starting_structure": "a calculated one from the Materials Project"}, "ground_state": {"method": "r²SCAN", "program": "dft", "energy_above_hull_meV_per_atom": 37, "magnetic_order": "none"}, "notes_on_the_results": {"notes": ["The Born charges, as means over directions and each element's atoms, are 3.33 for Pb, 5.74 for Zr and −3.02 for O. A line's dipole needn't follow from the mean Born charges, since their principal values run from −5.33 to −1.67 for O.", "The polar mode at 11 cm⁻¹ is so soft that a small error in the forces would move it far.", "The lowest vibration at Γ, at 11 cm⁻¹, is too near zero to tell whether the crystal would distort.", "The remaining notes are on the crystal's structure and ground state.", "The crystal's relaxation began in space group Pba2 with 40 atoms in the primitive cell, and ended within 0.03 Å of a smaller cell in that group."]}, "run_times": {"this_property": ["r²SCAN DFPT Γ-point phonons, permittivity and Born charges with their ground state (20 atoms, 32 k-points, further k-points of its own for the field's response): 66 s on 16 vCPUs (AMD EPYC).", "r²SCAN DFPT Γ-point phonons with their ground state (20 atoms, 150 k-points): 2.4 min on 16 vCPUs (AMD EPYC).", "Together these used 56 vCPU-minutes."]}}